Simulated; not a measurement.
{"formula": "RbAgMg2F6", "space_group": "P4/mmm", "property": "relaxed structure and formation energy", "method": {"name": "r²SCAN", "program": "dft", "known_error": "On oxides and halides in our tests, it missed measured formation enthalpies by 0.07 eV per atom and volumes by 1% on average. Its competing phases and elements may have used any of our builds. Put on one zero, their energies agreed within 0.13 meV per atom in nine of ten, but about one magnetic run in fifty ended in another state."}, "notes": ["A learned potential took the relaxation's first steps, and DFT finished it. No distortion of lower symmetry was looked for, except any that an order of spins or orbitals brings, so the crystal may be unstable against one.", "The hull is built from a list of measured and predicted phases of these elements, in the same method. Most of those were relaxed by a learned potential and then loosely by DFT, which in a few left the potential's cell as it was.", "In our tests the cohesive energies of 22 transition metals missed by 0.4 eV per atom on average, and a compound carries its elements' errors in proportion.", "A label such as F1 counts that element's sites, in the structure's order.", "The formation energy is relative to bcc Rb, fcc Ag, hcp Mg and F₂ molecules.", "Our list of phases has no other structure of this formula, so none was compared.", "r²SCAN puts Cu's and Ag's filled d levels too high, so such a compound's gap is typically 1 to 2 eV too narrow, and can close."], "values": {"formation_energy_eV_per_atom": -3.147, "energy_above_hull_meV_per_atom": 11, "cohesive_energy_eV_per_atom": 4.38, "band_gap_eV": 3.81, "gap_is_direct": false, "least_direct_gap_eV": 3.99, "density_g_per_cm3": 4.67, "volume_Å3_per_atom": 12.66, "magnetic_order": "none", "dimensions_of_bonding": 3, "is_polar": false, "nearest_neighbours_Å": {"Mg–F": 1.94, "Ag–F": 2.76, "Rb–F": 2.82}, "neighbours": {"Rb": "12 F (4 at 2.82 and 8 at 2.87 Å) [RbF₁₂ cuboctahedron]", "Ag": "12 F (8 at 2.76 and 4 at 2.82 Å) [AgF₁₂ cuboctahedron]", "Mg": "6 F (1 at 1.94, 4 at 1.99 and 1 at 2.04 Å) [MgF₆ octahedron]", "F1": "2 Mg at 2.04 Å (180° apart) and 4 Rb at 2.82 Å", "F2": "2 Mg at 1.94 Å (180° apart) and 4 Ag at 2.82 Å", "F3": "2 Mg at 1.99 Å (179° apart), 2 Ag at 2.76 Å and 2 Rb at 2.87 Å"}, "shortest_distances_of_other_pairs_Å": {"Ag–Mg": 3.42, "Rb–Mg": 3.48, "Mg–Mg": 3.88, "Rb–Ag": 3.98, "Rb–Rb": 3.99, "Ag–Ag": 3.99}, "lowest_mixture_of_other_formulas": [{"formula": "AgMgF3", "space_group": "R-3c", "share_of_atoms": 0.5, "formation_energy_eV_per_atom": -2.775, "structure_is_from": "the Materials Project"}, {"formula": "RbMgF3", "space_group": "Pm-3m", "share_of_atoms": 0.5, "formation_energy_eV_per_atom": -3.541, "structure_is_from": "the Materials Project"}], "energy_above_that_mixture_meV_per_atom": 11}, "structure": {"cell": {"a": 3.987, "c": 7.964}, "sites": [["Rb", "1a", 0, 0, 0], ["Ag", "1b", 0, 0, 0.5], ["Mg", "2h", 0.5, 0.5, 0.2565], ["F", "1c", 0.5, 0.5, 0], ["F", "1d", 0.5, 0.5, 0.5], ["F", "4i", 0, 0.5, 0.2597]], "relaxed_in": "r²SCAN", "before_relaxation": {"source": "a calculated one, made by putting other elements into a structure from the Materials Project or the Crystallography Open Database and relaxing it with the learned potential PET-OMat", "space_group": "P4/mmm", "cell": {"a": 4.059, "c": 8.106}, "sites": [["Rb", "1a", 0, 0, 0], ["Ag", "1b", 0, 0, 0.5], ["Mg", "2h", 0.5, 0.5, 0.2565], ["F", "1c", 0.5, 0.5, 0], ["F", "1d", 0.5, 0.5, 0.5], ["F", "4i", 0, 0.5, 0.2584]]}}, "notes_on_the_results": {"notes": ["Through its 12 F, Ag shares faces with 4 Ag and 8 Mg, and corners with 4 Ag. Through its 6 F, Mg shares faces with 4 Ag, and corners with 6 Mg (Mg–F–Mg 179 to 180°). That count leaves out Rb.", "No moments survive from a start with parallel spins.", "The band gap is indirect, from X to Γ. The least direct gap lies at Γ."]}, "run_times": {"relaxation_and_ground_state": ["The learned potential PET-MAD, first guess at the structure, which DFT may not use (10 atoms): 10 s on 4 vCPUs (Intel Xeon).", "r²SCAN single point, 2 runs (10 atoms): 17 s (64 k-points, spin-polarised) and 20 s (294 k-points) on 4 vCPUs (Intel Xeon).", "r²SCAN relaxation (10 atoms, 64 k-points, 4 steps): 18 s on 4 vCPUs (Intel Xeon).", "r²SCAN single point with band energies, 2 runs (10 atoms, 64 k-points): 6 s (bands at 21 k-points) and 9 s (bands at 71 k-points) on 4 vCPUs (Intel Xeon).", "Together these used 5.3 vCPU-minutes."]}}